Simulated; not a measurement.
{"formula": "CoGa4", "space_group": "Im-3m", "property": "surface energy and work function", "of": {"face": "(3 1 0)", "termination": "half a plane of CoGa2, with 2 Ga at 0.87 Å beneath it as cut"}, "method": {"name": "r²SCAN on a slab", "program": "dft", "known_error": "In our r²SCAN tests on four faces of Fe and Ni, work functions were 0.25 to 1.0 eV too low, and Fe's mean surface energy matched measurement; other magnets' are untested."}, "notes": ["The slab was started in the crystal's magnetic order, and no other was tried at the face.", "The surface stress is rough: in our test on one face of a metal, it went from 0.8 to 1.9 N/m with the mesh and the thickness.", "The moments are sizes, for each element's outermost atoms, however deep those lie. Each is within a sphere whose radius is about 0.4 of its atom's shortest bond, so a change in that bond at the face changes the value by that alone.", "The cut leaves half of one plane on each side, and a face that ends in a whole plane can have very different values.", "The cut breaks 20.9 Ga–Ga (2.75 Å) and 12.5 Co–Ga (2.38 Å) bonds per nm², for the two new faces together.", "The slab is bare and stoichiometric. A learned potential (PET-OMat) chose its cut and starting positions, from which r²SCAN relaxed it, with its middle held. A reconstruction may have been missed, and no other thickness was tried.", "The remaining notes are on the crystal's structure and ground state.", "r²SCAN puts the magnetic metals Cr, Fe and Co too low in energy beside many of their compounds, so one that has been made can seem unstable, most of all where that element is among its competing phases.", "r²SCAN can give a metal moments that are too large, or that the real one lacks, and can choose the wrong order."], "caution": "Some of these results are doubtful; see the notes after them.", "structure": {"cell": {"a": 5.504}, "sites": [["Co", "2a", 0, 0, 0], ["Ga", "8c", 0.25, 0.25, 0.25]], "relaxed_in": "r²SCAN", "starting_structure": "a guess, made by putting other elements into another crystal's structure, and relaxing or resizing it with learned potentials", "slab": {"atoms": 60, "thickness_A": 10.4, "surface_cell": {"a": 5.5, "b": 17.4, "gamma": 90.0}}}, "values": {"surface_energy_J_per_m2": 0.83, "work_function_eV": 4.18, "tensile_surface_stress_averaged_over_directions_N_per_m": 0.0, "outer_atoms_move_out_from_slab_middle_A": {"Co": -2.53, "Ga": -0.82}, "moment_within_spheres_of_topmost_atoms_μB": {"Co": 0.14}, "their_moment_within_spheres_in_the_crystal_μB": {"Co": 0.93}}, "ground_state": {"method": "r²SCAN", "program": "dft", "energy_above_hull_meV_per_atom": 69, "magnetic_order": "ferromagnetic"}, "notes_on_the_results": {"notes": ["Relaxing forms new Co–Ga bonds of 2.34 Å in place of severed ones.", "It moves Co atoms by up to 2.7 Å, so the values are of a face that has rearranged, and may no longer end as it was cut."]}, "run_times": {"this_property": ["The learned potential PET-OMat, first guess at the structure, which DFT may not use (5 atoms): 10 s on 4 vCPUs (AMD EPYC).", "The learned potential PET-OMat, screening and relaxations of candidate slabs, 4 runs (at most 96 atoms): from 64 s (1 face) to 7.1 min (7 faces) on 16 vCPUs (AMD EPYC), summing to 13 min.", "r²SCAN relaxation in a fixed cell, 7 runs (spin-polarised, cell with vacuum): from 23 s (15 atoms, 64 k-points, 4 steps) to 7.1 min (60 atoms, 21 k-points, 7 steps) on 16 vCPUs, summing to 12 min.", "r²SCAN single point, 7 runs (spin-polarised): from 33 s (15 atoms, 144 k-points, cell with vacuum) to 4.6 min (60 atoms, 40 k-points, cell with vacuum) on 16 vCPUs, summing to 10 min.", "r²SCAN single point, 2 runs (5 atoms, spin-polarised): 84 s (2,448 k-points) and 97 s (2,400 k-points) on 4 vCPUs (Intel Xeon).", "Together these used 9.5 vCPU-hours.", "These runs were for 5 cuts of its faces together."]}}